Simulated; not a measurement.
{"formula": "Sn6As2Se3S", "space_group": "C2/m", "property": "orbital make-up of the electronic states", "method": {"name": "r²SCAN+rVV10, with Löwdin's projections of the states", "program": "our DFT code", "known_error": "In our tests on 61 crystals, our DFT code and VASP agreed within 0.05 eV on a centre and 1 point on a share nine times in ten, but another choice of orbitals often changes a share by 10 to 60% of itself, and typically moves a centre by 0.1 eV, or by 0.3 for an early metal's d and 0.7 for a metal's p."}, "notes": ["Our DFT code projects the states on free atoms' orbitals, made orthogonal by Löwdin's method, and our own script averages over energy, so counts and shares are approximate.", "A shell's centre is the mean energy of the middle 80% of its filled states, over all its element's atoms, and its marks are the means around their 10% and 90% points. Its count includes its share of the bonds, so a formally empty shell has one too.", "Energies are from the Fermi level, and states are counted down to −17 eV. A shell may have gaps between its marks, so its centre is a mean and needn't be a level. Weight in a distant band can pull a mark far out, and the centre too.", "Densities of states are of both spins, and are converged to about 5%, except beside narrow peaks and in dips. Those at the Fermi level are averaged over about 0.1 eV, so beside a steep edge they take in its tail.", "The rest of the states lies in shells that aren't named, such as most elements' outer s, or in no orbital, as between the atoms.", "These states are calculated without spin–orbit coupling, which would split Se 4p and Sn 5p."], "values": {"filled_shells": {"Sn 5s": {"electrons_per_atom": 1.8, "centre_eV": -6.2, "lower_mark_eV": -9.7, "upper_mark_eV": -0.9}, "Sn 5p": {"electrons_per_atom": 1.9, "centre_eV": null, "lower_mark_eV": null, "upper_mark_eV": -1.0}, "As 4s": {"electrons_per_atom": 1.6, "centre_eV": -10.85, "lower_mark_eV": -12.2, "upper_mark_eV": -5.5}, "As 4p": {"electrons_per_atom": 3.7, "centre_eV": -3.22, "lower_mark_eV": -7.5, "upper_mark_eV": -0.7}, "Se 4p": {"electrons_per_atom": 4.5, "centre_eV": -3.42, "lower_mark_eV": -6.8, "upper_mark_eV": -1.2}, "S 3p": {"electrons_per_atom": 4.6, "centre_eV": -3.66, "lower_mark_eV": -6.9, "upper_mark_eV": -1.4}}, "states_at_the_fermi_level_per_eV_per_atom": 0.39, "mean_states_per_eV_per_atom_in_ranges_from_the_fermi_level": {"−1.5 to 0 eV": 0.4, "−0.3 to 0 eV": 0.44, "0 to 0.3 eV": 0.33, "0 to 1.5 eV": 0.2}, "shares_at_the_fermi_level_percent": {"Sn 5p": 25, "Sn 5s": 24, "Se 4p": 22, "As 4p": 21, "S 3p": 3, "As 4s": 1, "the rest": 5}, "states_at_the_fermi_level_per_eV_per_atom_of_its_element": {"Sn 5s": 0.18, "Sn 5p": 0.19, "As 4s": 0.024, "As 4p": 0.48, "Se 4p": 0.34, "S 3p": 0.15}}, "structure": {"cell": {"a": 18.163, "b": 4.114, "c": 8.286, "beta": 103.9}, "sites": [["Sn", "4i", 0.1662, 0, 0.5911], ["Sn", "4i", 0.1708, 0, 0.0744], ["Sn", "4i", 0.4969, 0, 0.2549], ["As", "4i", 0.3347, 0, 0.167], ["Se", "2a", 0, 0, 0], ["Se", "4i", 0.3309, 0, 0.665], ["S", "2c", 0, 0, 0.5]], "relaxed_in": "r²SCAN+rVV10", "starting_structure": "a calculated one from the Alexandria database"}, "ground_state": {"method": "r²SCAN+rVV10", "program": "our DFT code", "energy_above_hull_meV_per_atom": 66, "magnetic_order": "none"}, "notes_on_the_results": {"notes": ["Part of Sn 5p lies far down, among the s bands, which pull its lower mark down to −12.6 eV, and can pull its centre too, which comes out at −4.40 eV, so neither is given as a value.", "Within 1.5 eV of the Fermi level the density of states, per eV and atom and averaged over about 0.1 eV, is highest (0.49) at −0.35 eV. Within 1.5 eV of the Fermi level it is lowest (0.033) at +0.80 eV."]}, "run_times": {"this_property": ["Our DFT code, r²SCAN+rVV10 single point with density of states (12 atoms, 405 k-points, 2,048-point k-mesh for the density of states): 1.9 min on 16 vCPUs (AMD EPYC)."]}}